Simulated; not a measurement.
{"formula": "Cu3Ag", "space_group": "C2/m", "property": "electric field gradients and quadrupole couplings", "method": {"name": "r²SCAN", "program": "dft", "known_error": "In our tests on 74 crystals, 83 quadrupole couplings of various elements lay typically 10% from the measured ones, and within 25% four times in five, though small ones can be far off."}, "caution": "Some of these results are doubtful; see the notes after them.", "values": {"sites": null}, "structure": {"cell": {"a": 17.12, "b": 2.682, "c": 4.534, "beta": 93.01}, "sites": [["Cu", "2a", 0, 0, 0], ["Cu", "2d", 0, 0.5, 0.5], ["Cu", "4i", 0.1214, 0, 0.3649], ["Cu", "4i", 0.2559, 0, 0.7347], ["Ag", "4i", 0.3723, 0, 0.1367]], "relaxed_in": "r²SCAN", "starting_structure": "a calculated one from the Open Quantum Materials Database"}, "ground_state": {"method": "r²SCAN", "program": "dft", "energy_above_hull_meV_per_atom": 109, "magnetic_order": "none"}, "notes_on_the_results": {"notes": ["The gradients are for atoms at rest. Vzz is the tensor's principal value of largest size, in 10²¹ V/m², and η its asymmetry. C_Q is the size of eQVzz/h, for ⁶³Cu, which has spin 3/2 and Q = −220 mb (Stone, IAEA, INDC(NDS)-0833, 2021). A site's number counts its element's sites in the structure's order. None is given as a value, since a gradient at Cu didn't settle.", "The gradient at Cu1 didn't settle, since its Vzz of about −0.27 changes by 0.09 on a coarser mesh of k-points.", "The gradient at Cu2 didn't settle, since its Vzz of about −0.21 changes by 0.06 on a coarser mesh of k-points.", "The gradient at Cu3 didn't settle, since its Vzz of about −0.34 changes by 0.09 on a coarser mesh of k-points.", "At Cu4, Vzz = −0.30 at 70° to its shortest bond (to Cu) and η = 0.50, so ⁶³Cu has C_Q = 1.60 MHz and its NQR line at 0.833 MHz. A coarser mesh of k-points changes it by 24%.", "By Löwdin's projections, Cu4's d orbitals hold 9.82 electrons, and dxy + dx²−y² − (dxz + dyz)/2 − dz² is 0.00, with z along the axis of Vzz. These counts move charge from anions to cations, so they compare only between sites with like neighbours, and to about 0.03 electron. A positive imbalance makes Vzz more positive, but uneven p orbitals, which aren't counted, often outweigh it.", "Vzz at other sites: Ag +0.84.", "At another element's site that isn't called unsure, a coarser mesh of k-points may change the gradient by up to a quarter, or by 0.04 × 10²¹ V/m² where it is small.", "The remaining notes are on the crystal's structure and ground state.", "Another structure of this formula, one from OQMD in space group P4/nmm, lies 51 meV per atom below the crystal."]}, "run_times": {"this_property": ["r²SCAN single point with electric field gradients, 2 runs (8 atoms): 26 s (3,960 k-points) and 49 s (1,728 k-points) on 16 vCPUs.", "r²SCAN single point (8 atoms, 960 k-points): 12 s on 16 vCPUs (AMD EPYC).", "Together these used 23 vCPU-minutes."]}}